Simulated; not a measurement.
{"material": "amorphous Si₂₆Ag₁₆S₅₈", "nominal_atomic_percent": {"Ag": 16.0, "S": 58.0, "Si": 26.0}, "how_its_cells_were_made": "The learned potential PET-MAD-S 1.6 cooled 6 melts of about 100 atoms (starting temperature 1500 to 1800 K) at 17 to 20 K/ps, under 1 GPa and with its pressure corrected to DFT's, to 45% of their starting temperature, and then to 300 K in a few ps. VASP, in r²SCAN+rVV10 without spin, then relaxed each glass's atoms and volume at 0 K. The melts were cooled under a load, which was chosen to bring six trial glasses near their measured densities. So fast a quench leaves more disorder than a real glass has, and the composition may really crystallise or unmix.", "cells": 6, "density": {"method": "The volume that VASP's r²SCAN+rVV10 gave after the learned potential's quench.", "known_error": "It was about 4% under the measured density in 32 chalcogenide glasses and films.", "g_per_cm3": 3.2}, "thermal_conductivity": {"method": "Calculated by the harmonic theory of Allen and Feldman, in r²SCAN+rVV10 without spin, by our plane-wave PAW DFT code. That relaxed each cell's atoms again at its volume, to 0.003 eV/Å, and found its force constants by perturbation theory, at 420 eV and Γ. They were interpolated to 4×4×4 wavevectors, with the long-ranged forces of the Born charges. A mode's diffusivity sums its couplings to the others by the heat flux, and we gave that sum's delta function a Gaussian's standard deviation of 0.68 to 0.71 meV, which is four spacings of the lower half of the modes. The modes have Bose–Einstein statistics, and the structure is frozen at every temperature. Anharmonicity, the long free paths of sound waves, any electrons' heat and a film's interfaces are left out.", "known_error": "It usually reads low, and it failed its check on changes. For about 35 chalcogenide glasses and films at room temperature, it gave a median of about 0.75 of the measured value, and 0.6 to 1.15 for eight in ten. Most bulk selenides read about 0.7, as did Ge₂Sb₂Te₅, the best-measured film, while one laboratory's films and two Te-rich glasses mostly read high. It followed the changes among bulk Ge–Ga–Se glasses, but among like tellurides it did worse than assuming none. Other temperatures are unchecked, and many such glasses soften or crystallise below 600 K.", "numerical_tests": "In tests on about ten chalcogenide cells, another k-point moved the value at 300 K by up to 4%, and the recommended 500 eV by about 1% at most. Leaving out the Born charges' forces lowered it by 2 to 6%. VASP's force constants, with our own sum, gave 7% more in one cell. Twice the atoms moved GeSe₂'s by −1 ± 3%.", "at_300_k_w_per_m_k": 0.281, "its_standard_error_over_the_cells": 0.004, "by_cell_at_300_k_w_per_m_k": {"1": 0.273, "2": 0.282, "3": 0.29, "4": 0.287, "5": 0.266, "6": 0.29}, "thermal_diffusivity_at_300_k_mm2_per_s": 0.179, "by_temperature_w_per_m_k": {"100 K": 0.202, "150 K": 0.238, "200 K": 0.259, "250 K": 0.273, "300 K": 0.281, "400 K": 0.291, "500 K": 0.297, "600 K": 0.3}}, "minimum_thermal_conductivity": {"method": "Cahill and Pohl's formula, for comparison, with the speeds of sound from Voigt's averages of VASP's r²SCAN+rVV10 elastic constants. For those a learned potential proposed how the ions follow a strain.", "known_error": "It reads high. For about 35 chalcogenides, the value at 300 K was a median 1.3 times the measured one, and 1.1 to 2.1 for eight in ten. Such cells' Young's moduli average about 14% under the measured ones, so the speeds are probably a little low.", "longitudinal_and_transverse_speeds_km_per_s": [3.66, 1.91], "at_300_k_w_per_m_k": 0.5, "at_high_temperature_w_per_m_k": 0.52}, "thermodynamics": {"method": "Our harmonic sums over the same r²SCAN+rVV10 modes of our DFT code, at constant volume.", "known_error": "They weren't checked against measurements. They leave out anharmonicity, expansion, the glass transition and the configurational entropy.", "heat_capacity_j_per_g_k": {"100 K": 0.278, "150 K": 0.364, "200 K": 0.423, "250 K": 0.464, "300 K": 0.492, "400 K": 0.525, "500 K": 0.542, "600 K": 0.552}, "vibrational_entropy_at_300_k_j_per_k_and_mole_of_atoms": 29.9, "zero_point_energy_mev_per_atom": 47.8}, "vibrations": {"method": "Our sums over the same harmonic r²SCAN+rVV10 modes and Allen–Feldman diffusivities of our DFT code, with the cells pooled. A participation ratio is 1 where all atoms share a mode's energy equally.", "known_error": "They weren't checked against measurements. In four cells of various glasses, VASP's wavenumbers agreed within about 5 cm⁻¹ (root mean square). So small a cell describes the lowest band poorly, and overstates a localised mode's participation ratio.", "columns": ["per cent of the modes", "their mean diffusivity in mm²/s", "per cent of the conductivity at 300 K", "their mean participation ratio at Γ", "per cent of the infrared intensity at Γ, by the Born charges of every cell"], "by_wavenumber_per_cm": {"0 to 50": [10.6, 0.256, 17.9, 0.13, 0.5], "50 to 100": [13.2, 0.282, 24.2, 0.31, 0.9], "100 to 150": [11.9, 0.261, 19.9, 0.41, 0.9], "150 to 200": [12.2, 0.203, 15.4, 0.42, 1.9], "200 to 250": [10.2, 0.139, 8.5, 0.31, 3.4], "250 to 300": [6.8, 0.077, 3.0, 0.2, 2.2], "300 to 350": [2.9, 0.029, 0.5, 0.12, 1.5], "350 to 400": [5.7, 0.07, 2.0, 0.2, 4.1], "400 to 450": [5.1, 0.042, 1.0, 0.14, 15.3], "450 to 500": [6.2, 0.105, 2.8, 0.18, 28.4], "500 to 550": [6.9, 0.093, 2.6, 0.17, 19.5], "550 to 600": [6.0, 0.084, 1.8, 0.13, 16.1], "600 to 650": [2.0, 0.055, 0.4, 0.08, 4.4], "650 to 700": [0.2, 0.032, 0.0, 0.04, 0.8]}}, "dielectric_response": {"method": "Perturbation theory in r²SCAN+rVV10 by our DFT code, on one shifted k-point, with the ions' part from the harmonic modes at Γ. One soft mode can dominate that part in a cell, so these are medians over every cell.", "known_error": "These weren't checked against measurements, and defect levels in a quenched cell's gap can inflate them. In 99 chalcogenide cells the electronic constant was a median 6% above that of a method in VASP, and the static one 9%. In cell 4, the program warned that the k-points may be too few for this response.", "electronic_dielectric_constant": 5.44, "static_dielectric_constant": 9.41, "mean_born_charges_e": {"Ag": 1.01, "S": -1.48, "Si": 2.7}}, "run_times": ["r²SCAN+rVV10 relaxation, perturbation theory with a field and Allen–Feldman sums in our DFT code, 6 runs (100 atoms): 596 to 762 s each on 16 vCPUs (AMD EPYC)."]}